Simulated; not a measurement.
{"material": "amorphous SiO₂/largely crystalline HfO₂ with an oxide layer of 75% Tb and 25% Ti", "family": "dipole layers between amorphous silica and largely crystalline hafnia", "design": {"dopant": "Ti", "codopant": "Tb", "share": 75}, "added_cations_1e14_per_cm2": {"Tb": 5.44, "Ti": 1.81}, "method": "Learned potentials made this structure. NEP89 quenched the two films, and PET-MAD relaxed them, and then, with every mass set to 25 u, melted the middle of the stack at 5000 K, held it at 3200 K for 4.5 ps, cooled it to 1400 K in 9 ps and then to 100 K, and relaxed it. r²SCAN in our DFT code at 500 eV (PAW, Γ point, dipole correction) then relaxed it for up to 12 steps, towards 0.12 eV/Å. Atoms tagged 0 stayed where the potentials put them, and those tagged 2 moved as one body. The undoped stacks' and crystalline oxides' values were calculated beforehand in our DFT code, with the same PAW files. A threshold shift is the vacuum step of a blank, which is the same stack with a layer of HfO₂, less this stack's. The learned potential is poor for open 4f shells, so it melted Y in place of Tb, and only the DFT relaxation tells the two apart. There Tb is trivalent, with its 4f electrons held in the core, so their levels are left out of the gap.", "check_against_measurements": "This method missed its check: for six elements, differences between mean shifts were 0.32 V off, where 0.25 was allowed and predicting no change gives 0.44. That supports a large change's direction, and not its size. The other quantities are unchecked. No measured shift was compared for Tb. Measured with Ti alone, in other stacks: about +0.25 V for 1 nm of its oxide (Maeng et al., Applied Physics Letters 96, 082905, 2010).", "limits": "There is no silicon channel, gate metal or fixed charge, and the layer was put at the interface by hand. The potentials have no explicit long-range electrostatics. PET-MAD's energies favour large dipoles more than r²SCAN's do, so it probably exaggerates differences between layers. The slab's free faces can set its gap. The melt's height is fixed by an assumed volume for each oxide, which the added thickness mostly repeats.", "note": "This is one small glass. Its step scatters from glass to glass by 0.6 to 1.2 V, depending on the layer, so only the mean of many is a prediction. A state's shares are as our DFT code divides it among the atoms, and another division would give other shares.", "caution": "Some of these results are doubtful; see the notes after them.", "zero_of_the_shifts": "The blank only adds HfO₂ to HfO₂, which should shift nothing, yet its vacuum step lies 0.26 ± 0.05 V from that of the stack with no layer, for an unknown cause. So the zero of these shifts is unsure by about that much, and those from the blank were mostly more negative than the measured ones. This layer's mean shift is negative from the blank and positive from the stack with no layer, so the calculation doesn't show which way it moves a threshold.", "threshold_shift_of_all_cells_V": {"mean": -0.257, "standard_error": 0.068, "cells": 128, "mean_from_the_stack_with_no_layer": 0.008}, "r2SCAN": {"vacuum_step_hafnia_less_silica_eV": -0.442, "slab_gap_eV": 2.162, "highest_filled_state_shares": {"O": 0.94, "Si": 0.0, "Hf": 0.06, "Tb": 0.0, "Ti": 0.0}, "lowest_empty_state_shares": {"O": 0.2, "Si": 0.03, "Hf": 0.0, "Tb": 0.0, "Ti": 0.76}, "threshold_shift_V": -0.612, "largest_force_left_eV_per_angstrom": 0.08, "dopants": {"Tb": {"effective_coordination_number": 4.74, "oxygen_bond_angstrom": 2.257, "share_of_its_oxygens_on_Si": 0.41, "share_of_its_oxygens_on_Hf": 0.59}, "Ti": {"effective_coordination_number": 4.28, "oxygen_bond_angstrom": 1.855, "share_of_its_oxygens_on_Si": 0.44, "share_of_its_oxygens_on_Hf": 0.33}}, "Si_O_Si_bridges": 41, "oxygens_on_one_Si": 14, "O_O_bonds": 0}, "structure_from_the_learned_potentials": {"cell_angstrom": [10.5, 10.5, 29.0], "elements": "O Si O O O Si Si Si Si O O Si O O Si O O Si O O O Si O O O O O Si Si Si O O O O O Si O Si O Si O O O Si Si O O O Si Si O O Si O Si O O O O O O Si O O Si O O O O O O Si Hf O O Hf O Hf O Hf O O Hf O Hf O O O O O Hf Hf Hf O O Hf O O O Hf O Hf O Hf O O O O Hf Hf Hf Hf O Hf O O O Hf O O O O O Hf O Hf O O O O Hf O O O O Hf O O O O O Hf O O O Tb Tb Ti Tb O O Tb O O O O O O O Tb O Tb O Ti O", "tags": "000101101000011110101101111000110100010111000001100111101000011001010111222211211122221111112221221122221111221112222112212122111112211121222211111111111111111111111", "positions_angstrom": [[9.705, 2.914, 5.202], [5.353, 4.503, 6.613], [2.316, 9.972, 5.727], [6.225, 3.761, 10.529], [0.91, 6.389, 7.543], [9.837, 3.846, 17.319], [4.409, 1.02, 13.139], [0.956, 6.766, 5.944], [1.958, 7.365, 11.567], [6.154, 0.969, 7.809], [7.594, 1.298, 5.64], [10.492, 2.656, 8.353], [0.578, 3.699, 7.257], [0.794, 7.786, 12.593], [4.973, 2.787, 10.884], [1.528, 7.219, 9.993], [2.138, 10.034, 10.032], [9.18, 1.547, 5.979], [5.38, 1.936, 12.17], [6.654, 5.392, 6.234], [1.196, 3.52, 11.586], [3.436, 9.829, 10.964], [1.204, 1.643, 8.73], [3.269, 0.439, 12.114], [9.691, 2.623, 16.232], [3.756, 3.747, 11.309], [9.536, 2.117, 12.098], [7.882, 5.614, 7.239], [3.874, 9.891, 6.264], [2.011, 6.292, 8.728], [8.358, 3.847, 18.106], [6.421, 6.352, 9.863], [5.508, 2.968, 6.096], [2.465, 5.823, 12.036], [10.183, 0.298, 5.629], [0.75, 9.684, 6.192], [4.953, 0.424, 5.561], [7.523, 7.476, 9.434], [9.308, 1.839, 7.577], [2.367, 4.469, 11.053], [8.773, 7.574, 10.565], [6.978, 6.306, 16.456], [0.666, 5.363, 5.12], [6.073, 1.426, 6.243], [3.725, 6.947, 6.426], [9.153, 5.271, 6.395], [5.13, 4.514, 8.234], [2.208, 4.858, 9.475], [10.067, 3.462, 11.328], [10.303, 4.247, 5.936], [4.221, 5.457, 5.968], [9.899, 3.258, 9.712], [0.96, 0.088, 9.138], [8.536, 10.124, 12.326], [6.331, 4.793, 9.322], [3.804, 10.355, 7.828], [10.044, 10.378, 9.941], [2.442, 7.147, 5.49], [4.506, 8.368, 6.189], [0.769, 9.697, 7.826], [0.193, 8.203, 5.726], [8.815, 1.281, 15.946], [3.704, 1.813, 14.341], [7.91, 7.113, 7.89], [4.909, 0.551, 8.777], [3.266, 8.338, 11.613], [7.689, 4.542, 8.46], [4.551, 1.947, 9.552], [3.37, 6.848, 8.022], [4.802, 10.006, 10.069], [9.428, 4.826, 11.799], [9.487, 0.832, 13.07], [0.954, 6.53, 23.441], [0.946, 2.528, 21.873], [0.954, 5.054, 22.057], [4.452, 1.276, 23.454], [9.484, 6.458, 20.047], [4.054, 8.182, 16.316], [2.704, 5.38, 23.873], [2.686, 10.186, 18.604], [6.265, 3.735, 20.161], [9.729, 10.478, 16.317], [6.202, 3.94, 22.347], [6.204, 0.128, 23.88], [0.951, 1.273, 23.453], [7.95, 10.307, 22.059], [9.26, 7.785, 17.891], [2.64, 3.66, 20.011], [2.831, 8.857, 20.231], [2.796, 1.125, 20.064], [8.031, 2.574, 19.782], [4.502, 2.331, 19.689], [7.953, 6.529, 23.444], [4.449, 7.777, 21.866], [0.952, 10.308, 22.052], [0.953, 2.314, 19.719], [2.701, 2.57, 23.828], [7.948, 2.53, 21.868], [2.411, 7.346, 15.348], [8.953, 6.695, 16.206], [6.205, 7.82, 23.821], [7.952, 1.278, 23.452], [4.453, 10.305, 22.064], [2.702, 3.938, 22.352], [9.536, 1.229, 19.27], [5.295, 10.27, 13.56], [4.235, 1.132, 17.871], [6.098, 8.89, 20.294], [6.202, 9.191, 22.349], [9.701, 9.194, 22.338], [6.151, 0.007, 17.793], [2.723, 4.838, 18.164], [1.332, 1.105, 17.996], [4.453, 6.524, 23.448], [2.696, 7.822, 23.818], [9.695, 2.574, 23.829], [7.948, 7.779, 21.859], [0.626, 7.454, 19.806], [1.046, 8.934, 18.354], [9.703, 5.385, 23.871], [4.452, 5.053, 22.058], [0.749, 3.688, 18.182], [9.703, 7.825, 23.808], [4.562, 7.685, 19.732], [4.449, 2.526, 21.868], [2.701, 9.191, 22.344], [7.111, 7.467, 13.292], [2.696, 4.206, 16.186], [5.86, 9.334, 16.142], [4.467, 9.064, 18.248], [7.977, 7.816, 19.71], [9.704, 0.13, 23.869], [6.203, 5.378, 23.872], [9.766, 3.489, 20.347], [4.174, 6.484, 17.755], [9.789, 9.962, 18.274], [2.698, 0.128, 23.872], [2.179, 6.314, 19.383], [7.952, 5.057, 22.056], [0.955, 7.779, 21.855], [6.199, 2.571, 23.822], [9.7, 3.942, 22.352], [6.354, 6.566, 19.468], [0.358, 0.252, 13.599], [9.7, 9.071, 20.246], [1.014, 9.019, 14.773], [6.229, 5.0, 18.082], [8.684, 9.464, 10.609], [3.394, 5.505, 14.504], [8.444, 1.083, 14.349], [8.357, 5.568, 14.49], [9.173, 6.689, 12.818], [9.584, 7.983, 14.835], [10.172, 5.241, 16.618], [4.436, 3.746, 18.214], [7.761, 9.575, 18.484], [7.258, 9.097, 9.498], [6.319, 1.322, 19.438], [4.919, 7.124, 14.865], [6.991, 9.428, 14.237], [7.399, 1.224, 16.728], [2.855, 1.864, 16.245], [5.416, 4.729, 14.197], [6.515, 6.068, 14.516], [2.752, 9.872, 16.283]]}, "structure_after_r2SCAN": {"cell_angstrom": [10.5, 10.5, 29.0], "elements": "O Si O O O Si Si Si Si O O Si O O Si O O Si O O O Si O O O O O Si Si Si O O O O O Si O Si O Si O O O Si Si O O O Si Si O O Si O Si O O O O O O Si O O Si O O O O O O Si Hf O O Hf O Hf O Hf O O Hf O Hf O O O O O Hf Hf Hf O O Hf O O O Hf O Hf O Hf O O O O Hf Hf Hf Hf O Hf O O O Hf O O O O O Hf O Hf O O O O Hf O O O O Hf O O O O O Hf O O O Tb Tb Ti Tb O O Tb O O O O O O O Tb O Tb O Ti O", "tags": "000101101000011110101101111000110100010111000001100111101000011001010111222211211122221111112221221122221111221112222112212122111112211121222211111111111111111111111", "positions_angstrom": [[9.705, 2.914, 5.202], [5.353, 4.503, 6.613], [2.316, 9.972, 5.727], [6.229, 3.764, 10.515], [0.91, 6.389, 7.543], [9.949, 3.68, 17.105], [4.63, 0.881, 13.064], [0.956, 6.766, 5.944], [1.999, 7.348, 11.528], [6.154, 0.969, 7.809], [7.594, 1.298, 5.64], [10.492, 2.656, 8.353], [0.578, 3.699, 7.257], [0.855, 7.812, 12.538], [4.995, 2.772, 10.864], [1.517, 7.22, 9.971], [2.167, 10.046, 10.046], [9.18, 1.547, 5.979], [5.484, 1.876, 12.078], [6.654, 5.392, 6.234], [1.228, 3.448, 11.527], [3.483, 9.793, 10.95], [1.204, 1.643, 8.73], [3.369, 0.357, 12.145], [9.778, 2.446, 16.045], [3.776, 3.722, 11.33], [9.547, 2.076, 12.048], [7.882, 5.614, 7.239], [3.874, 9.891, 6.264], [2.011, 6.292, 8.728], [8.47, 3.704, 17.881], [6.403, 6.358, 9.85], [5.508, 2.968, 6.096], [2.461, 5.79, 11.976], [10.183, 0.298, 5.629], [0.75, 9.684, 6.192], [4.953, 0.424, 5.561], [7.504, 7.476, 9.419], [9.308, 1.839, 7.577], [2.384, 4.422, 11.013], [8.801, 7.566, 10.483], [7.084, 6.187, 16.291], [0.666, 5.363, 5.12], [6.073, 1.426, 6.243], [3.725, 6.947, 6.426], [9.153, 5.271, 6.395], [5.13, 4.514, 8.234], [2.227, 4.846, 9.448], [10.096, 3.418, 11.298], [10.303, 4.247, 5.936], [4.221, 5.457, 5.968], [9.88, 3.248, 9.691], [0.993, 0.088, 9.136], [8.635, 10.034, 12.256], [6.33, 4.796, 9.317], [3.804, 10.355, 7.828], [10.065, 10.404, 9.919], [2.442, 7.147, 5.49], [4.506, 8.368, 6.189], [0.769, 9.697, 7.826], [0.193, 8.203, 5.726], [8.866, 1.119, 15.835], [4.044, 1.644, 14.339], [7.91, 7.113, 7.89], [4.909, 0.551, 8.777], [3.336, 8.273, 11.533], [7.689, 4.542, 8.46], [4.531, 1.95, 9.533], [3.37, 6.848, 8.022], [4.835, 9.996, 10.046], [9.494, 4.799, 11.732], [9.546, 0.772, 12.992], [1.054, 6.357, 23.21], [1.046, 2.355, 21.642], [1.054, 4.88, 21.826], [4.552, 1.103, 23.223], [9.582, 6.25, 19.877], [4.13, 8.05, 16.118], [2.804, 5.207, 23.642], [2.777, 9.999, 18.433], [6.329, 3.574, 19.902], [9.782, 10.297, 16.135], [6.302, 3.766, 22.116], [6.304, -0.045, 23.649], [1.051, 1.1, 23.222], [8.05, 10.134, 21.828], [9.456, 7.554, 17.748], [2.759, 3.496, 19.789], [2.923, 8.668, 20.017], [2.865, 0.959, 19.877], [8.124, 2.418, 19.557], [4.586, 2.148, 19.488], [8.053, 6.356, 23.213], [4.549, 7.604, 21.635], [1.052, 10.135, 21.821], [1.027, 2.138, 19.523], [2.801, 2.397, 23.597], [8.047, 2.357, 21.637], [2.5, 7.25, 15.131], [9.057, 6.522, 16.054], [6.305, 7.646, 23.59], [8.052, 1.105, 23.221], [4.553, 10.131, 21.834], [2.802, 3.765, 22.121], [9.602, 1.058, 19.098], [5.552, 10.115, 13.3], [4.351, 0.883, 17.766], [6.174, 8.752, 20.017], [6.302, 9.018, 22.118], [9.801, 9.021, 22.107], [6.254, -0.257, 17.759], [2.813, 4.664, 17.942], [1.339, 0.854, 17.856], [4.553, 6.351, 23.218], [2.796, 7.649, 23.588], [9.795, 2.401, 23.599], [8.048, 7.606, 21.628], [0.711, 7.259, 19.566], [1.171, 8.723, 18.103], [9.803, 5.212, 23.64], [4.552, 4.88, 21.827], [0.868, 3.478, 17.948], [9.803, 7.652, 23.578], [4.66, 7.471, 19.527], [4.549, 2.353, 21.637], [2.801, 9.017, 22.113], [7.193, 7.346, 13.149], [2.773, 4.097, 15.956], [5.906, 9.222, 15.999], [4.528, 8.826, 18.048], [8.1, 7.594, 19.5], [9.804, -0.043, 23.638], [6.303, 5.205, 23.641], [9.866, 3.329, 20.112], [4.285, 6.242, 17.55], [9.943, 9.802, 18.11], [2.798, -0.045, 23.641], [2.272, 6.131, 19.16], [8.052, 4.884, 21.825], [1.055, 7.606, 21.624], [6.299, 2.398, 23.592], [9.8, 3.768, 22.122], [6.449, 6.385, 19.252], [0.434, 0.223, 13.5], [9.827, 8.888, 20.025], [1.063, 8.98, 14.72], [6.272, 4.804, 17.845], [8.713, 9.451, 10.542], [3.484, 5.387, 14.305], [8.47, 0.972, 14.243], [8.464, 5.441, 14.333], [9.267, 6.674, 12.712], [9.609, 7.89, 14.727], [10.304, 5.066, 16.396], [4.478, 3.465, 17.901], [7.926, 9.331, 18.261], [7.238, 9.09, 9.489], [6.427, 1.136, 19.301], [5.023, 6.974, 14.711], [7.168, 9.263, 14.213], [7.487, 1.032, 16.666], [3.052, 1.764, 16.153], [5.529, 4.596, 14.002], [6.621, 5.926, 14.346], [2.85, 9.765, 16.114]]}, "notes_on_the_results": {"known_limit": "Where our DFT code holds a lanthanide's 4f shell in the core, it uses pslibrary's PAW files with an added f projector. That projector was set by agreement with VASP, so a repeat in VASP isn't wholly independent. "}, "run_times": ["melt and quench of 2 cells with the learned potential PET-MAD, 64 runs (165 atoms): 2,053 to 5,616 s each on 4 vCPUs (AMD EPYC, Intel Xeon).", "r²SCAN relaxation in our DFT code, 128 runs (165 atoms): 130 to 933 s each on 16 vCPUs (AMD EPYC, Intel Xeon).", "HSE06 single point in our DFT code, 4 runs (165 atoms): 661 to 766 s each on 16 vCPUs (AMD EPYC)."]}